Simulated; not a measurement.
{"property": "capture of carriers at a defect's level", "host": "wurtzite GaN", "formula": "GaN", "space_group": "P6_3mc", "defect": "Cu on a site of Ga", "symbol": "Cu_Ga", "level": "(+1/0)", "series": ["Capture at the levels of Cu_Ga in wurtzite GaN", "Capture at the (+1/0) level of Cu_Ga in wurtzite GaN, alone and with a neighbouring defect", "Capture at the (+1/0) level of defects on a site of Ga in wurtzite GaN", "Capture at the (+1/0) level of Cu on a cation's site, in several hosts"], "method": "Every value is calculated by DFT, and not measured, in our plane-wave PAW DFT code. Each is under its method's name: the screened hybrid HSE06; DD-r²SCAN, which is r²SCAN with a share of 1/ε∞ = 0.184 of unscreened exact exchange; the middle-range hybrid HISS; or plain r²SCAN, whose gap is too narrow. The cell has 156 sites, on r²SCAN's lattice, with one mean-value k-point and smooth cutoffs centred on 480 eV (HSE06 and HISS) and 510 eV (DD-r²SCAN and r²SCAN). Each charge's start came from a search of many sites, shapes and spins in r²SCAN and HSE06. HSE06 relaxed those starts. To find two states that a downhill path joins, one charge's structure is then given the other charge and relaxed. Each method relaxed both states at those spins, and followed each along the line through the minima, with closed shells kept unpolarised. Lower electronic states were searched for at both minima's structures, and not at the other points. The points take a looser SCF tolerance than the default, which moved a test's energy by under 0.2 meV. Where the carrier leaves its orbital on the defect, the difference of the two curves is extended as a straight line. Levels have Kumagai and Oba's correction (Phys. Rev. B 89, 195205), and count from that method's own band edges. The ions beyond the cell are added, as a second vibration that a point charge displaces, to the relaxation energies, Huang–Rhys factors, light, barriers and cross-sections. Cross-sections follow Alkauskas, Yan and Van de Walle (Phys. Rev. B 90, 075202), on each method's anharmonic curves. All take HSE06's electron–phonon coupling with the bands within 26 meV of the edge, uncorrected for the cell's charge, and a point charge's Sommerfeld factor at HSE06's harmonic mean mass. That analysis is by our own code. There is no spin–orbit coupling, dispersion term, vibrational entropy or narrowing of the gap by vibrations.", "lab_check": {"result": "This kind missed most of the marks that were set before it was compared with measurements. Only its levels passed. The figures are HSE06's, mostly for Si, Ge and GaN, and no gate oxide or silicon nitride was checked.", "levels": "Passed in HSE06 and DD-r²SCAN, and missed in the other two. 55 of 57 were found, and missed by 0.13 eV on average (10% of the gap), and by up to 0.67. DD-r²SCAN's missed by 0.13, HISS's by 0.18 and r²SCAN's by 0.28. Differences within a host missed by 0.14 eV, which is 90% of their mean size, though those over 0.2 eV had the right sign in 93% of pairs. The only three in oxides (Ga₂O₃ and ZnO) were all about 0.4 eV too shallow (34 to 71% of their depth). HSE06's gaps of GaN and AlN are 8% too narrow, and the other hybrids' 5 to 16% too wide. Oxides' gaps may be further off.", "relaxation_energies": "Missed. 20 were too large by 0.17 eV on average (53% of the measured mean), as an offset and not a factor, and the other hybrids' were larger still. In GaN about 0.07 eV of that comes from how the measured ones are defined. Changes within a host were good to 28%, and those over 0.1 eV had the right sign in 96% of pairs. Ten phonon energies were 37% too low, largely as they leave out the ions beyond the cell.", "light": "Missed. All 16 energies were too low, by 0.45 eV on average (17%; DD-r²SCAN's missed by 12% and HISS's by 11%) and by up to 1.3 in ZnO, though changes over 0.2 eV within a host all had the right sign. Ten widths in GaN were within 11% on average, but their order was unreliable.", "cross_sections": "Missed badly. 30 of 44 got a value. The 16 that release under three times their relaxation energy were off by a median factor of 10, and by up to 10⁵. The other 14 were off by a median factor of about 6,000, and by up to 10¹⁰ or more, nearly all too low, as were all 7 at attractive centres.", "barriers": "Missed. The cross-sections' own had a value for only 11, which missed by 0.02 eV on average, or as much as their size. Of the 16 classical barriers on the curves, 8 were under 0.1 eV, and the rest were 0.12 to 2.3 eV. So a high barrier or a small cross-section here doesn't show that the real capture is slow."}, "known_error": "A random sample, of 69 levels of 25 defects, was repeated in HSE06 in a cell about twice as large, at one k-point. In gaps over 2 eV the levels moved by 0.3% of the gap on average, the relaxation energies by 1.5% of their mean and the barriers by 5% of theirs. In narrower gaps those were 1.3%, 7% and 27%, the last mostly in a few cases. Cross-sections typically moved under twofold, but at worst by over 10⁵ (in Ge). By the later, fuller set of those repeats, about one in nine distances between the minima, and one in seven Huang–Rhys factors, moved by 10% or more. Searching 26 crossings in all coordinates changed their barriers by about 20% of their mean, and lowered 5 by over 0.1 eV. In a small cell, VASP's HSE06 repeated 172 sums of the two relaxation energies to 0.3% of their mean in the wider gaps, and to 0.5% in the narrower. In one more it ended in another electronic state, and was 55% higher. A barrier that rests on an extended curve is rough. Searching 47 defects again, with three times the random moves, found a state that was over 0.1 eV lower at 5 of their 154 stable charges (3%), all in oxides.", "definitions": "Q is the mass-weighted distance along the straight line from the higher charge's minimum (x = 0) to the lower's (x = 1). A charge's relaxation energy is its energy at the other's structure above its own minimum. Its phonon energy is from the cell's curvature along Q about that minimum, and its Huang–Rhys factor counts the phonons in its relaxation. A barrier on the curves is the least classical energy at which the two states meet, with the carrier at its band's edge. Tunnelling or a crossing off the line can make a real activation energy far lower, and a repulsive centre's field adds to it. Marcus's is (released − λ)²/4λ, for the mean relaxation energy λ, where the two are within twofold. A capture is inverted if it releases more than the final charge's relaxation energy. Light's energies are vertical ones, between the level and that band's edge. They're given where they lie in the gap and both charges keep the carrier on the defect, and don't show that it glows. A width is at half height, for a Gaussian. It takes one vibration along the line for all those in the cell, and so is narrower than they would give wherever soft and stiff ones both take part. A cross-section is for direct capture by many phonons alone, into one final structure, and is the coefficient over √(3kT/m), with the density-of-states mass. It leaves out capture through excited or hydrogen-like states, other vibrations, Auger capture and light, so a real one can be far larger. The carrier is taken to be in its band, though many oxides trap holes by themselves. A host's atom between the sites, with an empty site beside it, has sometimes just swung aside by about 1 Å, with its bonds whole. A small v is a vacancy.", "notes_with_values_in_HSE06_unless_they_name_another_method": ["Some of these results are doubtful; see the notes after them."], "band_gap_eV": {"HSE06": 3.21, "DD-r²SCAN": 3.69, "HISS": 4.06, "r²SCAN": 2.36}, "level_above_valence_band_eV": {"HSE06": 0.3, "DD-r²SCAN": 0.52, "HISS": 0.46, "r²SCAN": 0.14}, "distance_between_the_minima_u½Å": {"HSE06": 1.23, "DD-r²SCAN": 1.18, "HISS": 2.47, "r²SCAN": 1.14}, "longest_move_of_an_atom_Å": {"HSE06": 0.07, "DD-r²SCAN": 0.07, "HISS": 0.25, "r²SCAN": 0.07}, "part_of_each_relaxation_energy_from_ions_beyond_the_cell_eV": 0.14, "states": [{"charge": 1, "net_spin_μB": 3, "structure_in_HSE06": "One Cu lies on a 4-fold site of Ga, with 4 N at 1.95 to 1.96 Å.", "relaxation_energy_eV": {"HSE06": 0.35, "DD-r²SCAN": 0.35, "HISS": 0.51, "r²SCAN": 0.29}, "phonon_energy_meV": {"HSE06": 33, "DD-r²SCAN": 35, "HISS": 28, "r²SCAN": 31}, "Huang_Rhys_factor": {"HSE06": 7.6, "DD-r²SCAN": 7.4, "HISS": 15.0, "r²SCAN": 6.3}}, {"charge": 0, "net_spin_μB": 2, "structure_in_HSE06": "One Cu lies on a 4-fold site of Ga, with 4 N at 1.96 to 1.99 Å.", "relaxation_energy_eV": {"HSE06": 0.36, "DD-r²SCAN": 0.37, "HISS": 0.44, "r²SCAN": 0.31}, "phonon_energy_meV": {"HSE06": 36, "DD-r²SCAN": 37, "HISS": 24, "r²SCAN": 33}, "Huang_Rhys_factor": {"HSE06": 7.8, "DD-r²SCAN": 7.6, "HISS": 14.0, "r²SCAN": 6.5}}], "electron_capture": {"reaction": "Cu_Ga(+1) + e⁻ → Cu_Ga(0)", "centre": "attractive", "energy_released_eV": {"HSE06": 2.91, "DD-r²SCAN": 3.17, "HISS": 3.6, "r²SCAN": 2.22}, "barrier_rests_on_an_extended_curve_in": "HSE06, DD-r²SCAN, HISS and r²SCAN", "barrier_on_the_curves_eV": {"HSE06": "over 2.5", "DD-r²SCAN": "over 2.5", "HISS": "over 2.5", "r²SCAN": "over 2.5"}, "Marcus's_barrier_eV": {"HSE06": "over 2.5", "DD-r²SCAN": "over 2.5", "HISS": "over 2.5", "r²SCAN": "over 2.5"}, "emitted_light_eV": {"HSE06": 2.55, "DD-r²SCAN": 2.8, "HISS": 3.15, "r²SCAN": 1.92}, "its_width_at_0_K_eV": {"HSE06": 0.34, "DD-r²SCAN": 0.35, "r²SCAN": 0.32}, "absorbed_light_that_frees_the_carrier_eV": {"DD-r²SCAN": 3.52}, "doubts_on_the_cross_section": "In HSE06 the capture releases over three times its relaxation energy, where one vibration gives far too little, and other routes usually take over. An attractive centre often captures much faster through its hydrogen-like states.", "direct_multiphonon_cross_section_at_300_K_cm²": {"HSE06": "under 1e-24", "DD-r²SCAN": "under 1e-24", "HISS": "under 1e-24", "r²SCAN": "under 1e-24"}, "in_HSE06": {"coupling_eV_per_u½Å": 0.0077, "coupling_taken_at": "Cu_Ga(+1)", "Sommerfeld_factor_at_300_K": 7.4}}, "hole_capture": {"reaction": "Cu_Ga(0) + h⁺ → Cu_Ga(+1)", "centre": "neutral", "energy_released_eV": {"HSE06": 0.3, "DD-r²SCAN": 0.52, "HISS": 0.46, "r²SCAN": 0.14}, "barrier_on_the_curves_eV": {"HSE06": 0.0, "DD-r²SCAN": 0.02, "HISS": 0.0, "r²SCAN": 0.02}, "Marcus's_barrier_eV": {"HSE06": 0.0, "DD-r²SCAN": 0.02, "HISS": 0.0, "r²SCAN": 0.02}, "emitted_light_eV": {"DD-r²SCAN": 0.17}, "absorbed_light_that_frees_the_carrier_eV": {"HSE06": 0.66, "DD-r²SCAN": 0.89, "HISS": 0.9, "r²SCAN": 0.45}, "doubts_on_the_cross_section": "A value over 3.2e-14 cm² passes what s-wave scattering allows at 300 K, so it only shows that the capture is very fast.", "direct_multiphonon_cross_section_at_300_K_cm²": {"HSE06": 1e-14, "DD-r²SCAN": 6.8e-15, "HISS": 3.6e-14, "r²SCAN": 4.8e-15}, "its_range_among_the_hybrids_in_decades": 0.7, "in_HSE06": {"coupling_eV_per_u½Å": 0.04, "coupling_taken_at": "Cu_Ga(+1)", "Sommerfeld_factor_at_300_K": 1.0, "coefficient_at_300_K_cm³_per_s": 1e-07, "cross_section_cm²": {"150 K": 1.6e-14, "450 K": 7.5e-15}, "its_activation_energy_near_300_K_eV": -0.02}}, "agreement_between_methods": {"the_level_lies": {"in the gap's lower half": "HSE06, DD-r²SCAN, HISS and r²SCAN"}, "the_lower_barrier_on_the_curves_is": {"the hole's": "HSE06, DD-r²SCAN, HISS and r²SCAN"}, "the_electron's_capture_is": {"inverted": "HSE06, DD-r²SCAN, HISS and r²SCAN"}, "the_hole's_capture_is": {"not inverted": "HSE06, HISS and r²SCAN", "inverted": "DD-r²SCAN"}, "range_of_λ_among_the_hybrids_as_percent_of_its_mean": 31}, "atoms_in_HSE06": {"orbital_that_takes_the_carrier": "By Löwdin's projections at x = 0.5 and one k-point, which can make like atoms differ, it has 32% on N1 (mostly p), 28% on Cu1 (mostly d) and 14% on N2 (mostly p), and 3% on the half of the atoms that is furthest from the defect.", "bonds_and_near_distances_that_change_most_Å_from_+1_to_0": ["N1–N2 3.19 → 3.31", "N1–Ga3 1.972 → 1.910", "N2–Ga2 1.972 → 1.918", "N1–Ga4 1.972 → 1.930", "Ga1–N1 1.980 → 1.939", "N3–Cu1 1.955 → 1.985", "N4–Cu1 1.957 → 1.986"], "columns": "atom | place at x = 0, in Å from the defect's middle | move to x = 1, in Å | moments at x = 0 and 1, in μB | Bader charges likewise", "nearest_atoms": ["Cu1 | 0.00 0.00 0.00 | 0.04 0.04 -0.03 | 0.90 0.86 | 1.05 1.07", "N1 | 0.00 1.84 -0.64 | -0.03 0.07 0.00 | 0.38 0.09 | -1.44 -1.64", "N2 | 1.60 -0.92 -0.64 | 0.00 -0.05 0.02 | 0.38 0.19 | -1.45 -1.57", "N3 | 0.00 0.00 1.96 | 0.01 -0.01 0.00 | 0.38 0.28 | -1.45 -1.50", "N4 | -1.60 -0.92 -0.64 | 0.01 -0.01 0.01 | 0.38 0.29 | -1.45 -1.50", "Ga1 | 0.00 1.83 -2.62 | -0.01 0.02 0.04 | 0.02 0.01 | 1.69 1.69", "Ga2 | 1.58 -2.78 0.01 | 0.01 0.00 -0.01 | 0.02 0.00 | 1.69 1.69", "Ga3 | -1.62 2.76 0.01 | 0.02 0.02 -0.01 | 0.02 0.00 | 1.69 1.69", "Ga4 | 1.62 2.76 0.01 | -0.04 0.00 -0.02 | 0.01 0.01 | 1.69 1.69"]}, "curves_in_HSE06": {"columns": "x | Q in u½Å | the cell's energy in eV above its own minimum, of Cu_Ga(+1) | of Cu_Ga(0). Brackets mark a point that the curve leaves out, as one charge's electrons are changing their state there or before it, and a dash one that wasn't obtained.", "points": ["-3.73 | -4.57 | 2.588 | –", "-2.70 | -3.32 | 1.391 | –", "-1.75 | -2.14 | 0.593 | –", "-0.83 | -1.02 | 0.137 | (0.574)", "0.00 | 0.00 | 0.000 | 0.220", "0.25 | 0.31 | 0.012 | 0.125", "0.50 | 0.61 | 0.050 | 0.056", "0.75 | 0.92 | 0.113 | 0.014", "1.00 | 1.23 | 0.202 | 0.000", "1.79 | 2.19 | 0.649 | 0.144", "2.60 | 3.19 | (1.106) | 0.608", "3.41 | 4.18 | – | 1.408", "4.25 | 5.20 | – | 2.609"]}, "host_crystal": {"primitive_cell_Å": ["3.1839 0.0000 0.0000", "-1.5920 2.7574 0.0000", "0.0000 0.0000 5.1846"], "supercell_matrix": [[3, -1, 1], [-2, -3, 2], [1, -2, -2]], "nearest_image_Å": 12.6, "means_over_directions_in_r²SCAN": {"optical_permittivity": 5.43, "static_permittivity": 9.95, "mean_longitudinal_optical_phonon_meV": 91}, "masses_of_one_band_and_valley_in_HSE06": {"electron": {"density_of_states": 0.2, "harmonic_mean": 0.2}, "hole": {"density_of_states": 1.4, "harmonic_mean": 0.51}}}, "notes_on_the_results": {"notes_with_values_in_HSE06_unless_they_name_another_method": ["In HISS the carrier changes its orbital on the defect between the minima. The curves keep to one orbital, so barriers beyond that change are less sure."]}, "run_times": ["HSE06 relaxation and search for lower electronic states in our DFT code, 3 runs (156 atoms): 21 to 62 s each on one H200.", "HSE06 in our DFT code: both charges' relaxations, the points of both curves, and the searches for lower electronic states (156 atoms): 267 s on one H100.", "HSE06 relaxation of the perfect supercell, and band edges in the primitive cell, in our DFT code (156 atoms): 19 s on one H200.", "HSE06 electron–phonon couplings with the band edges in our DFT code (156 atoms): 158 s on one H200.", "DD-r²SCAN in our DFT code: both charges' relaxations, the points of both curves, and the searches for lower electronic states (156 atoms): 328 s on one H200.", "DD-r²SCAN relaxation of the perfect supercell, and band edges in the primitive cell, in our DFT code (156 atoms): 17 s on one H200.", "HISS in our DFT code: both charges' relaxations, the points of both curves, and the searches for lower electronic states (156 atoms): 315 s on one H200.", "HISS relaxation of the perfect supercell, and band edges in the primitive cell, in our DFT code (156 atoms): 28 s on one H200.", "r²SCAN in our DFT code: both charges' relaxations, the points of both curves, and the searches for lower electronic states (156 atoms): 1,012 s on 32 vCPUs (AMD EPYC).", "r²SCAN relaxation of the perfect supercell, and band edges in the primitive cell, in our DFT code (156 atoms): 12 s on one H200."]}